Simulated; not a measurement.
{"formula": "Mn3FeO8", "space_group": "R-3m", "property": "one free layer's structure and bands, and the energy to peel it off the crystal", "method": {"name": "r²SCAN+U+rVV10 (U = 1.7 eV on Mn and 2.5 eV on Fe), with HSE06 for the gap that is marked so", "program": "dft", "known_error": "Layers with moments or a Hubbard U are all but untested against measurement, and in our tests of r²SCAN+rVV10 on others its exfoliation energies lay within the wide scatter of measurements for three crystals and 35% under the one measurement for a fourth, the gaps of 11 monolayers were on average a fifth narrower than tunnelling spectra give on a substrate (which itself narrows them), and the ionisation energies of three dichalcogenides were within 0.15 eV of the usual values on a substrate, so that with the narrow gaps their affinities came out 0.4 to 0.6 eV too large, while wide-gap BN's ionisation energy was 1.5 eV too small. Those tests were all without HSE06."}, "notes": ["Here k is in the reciprocal vectors of the layer's cell.", "The layer's gap and levels depend on the Hubbard U, and on the program: in our tests on three such layers, two programs' gaps differed by 0.03 to 0.5 eV.", "The layer's values leave out spin–orbit coupling.", "The free layer keeps the order of spins that it has within the crystal, and no other was tried.", "The shortest contact between the crystal's layers is O–O.", "The layer was relaxed with about 14 Å of vacuum between its images, keeping its symmetry, and wasn't tested for distortions or unstable vibrations. Its cell is converged to about 0.3% by its stress, with any steps made between relaxations in fixed cells.", "The space group and the ground state are the bulk crystal's, as are the sizes of the errors in the later notes, though their warnings about the method hold for the layer too.", "The remaining notes are on the crystal's structure and ground state.", "In our tests on oxides, the gap in r²SCAN with a U missed measured ones by 0.5 eV on average, and was about as often too wide as too narrow.", "r²SCAN+U+rVV10 can choose the wrong magnetic order, or give one to a crystal that really has none."], "caution": "Some of these results are doubtful; see the notes after them.", "structure": {"free_layer": {"layer_group_in_its_standard_setting": "c2/m11", "cell": {"a": 5.684, "b": 5.703, "gamma": 119.89}, "columns": ["element", "x", "y", "height_Å", "moment_within_its_sphere_μB"], "atoms": [["Mn", 0.4976, 0.0, 0.0, 2.69], ["Mn", 0.4976, 0.5, 0.0, 2.68], ["Mn", 0.9976, 0.5, 0.0, 2.68], ["Fe", 0.9976, 0.0, 0.0, 1.99], ["O", 0.1625, 0.8341, -0.953, -0.06], ["O", 0.6668, 0.8341, -0.953, -0.06], ["O", 0.6638, 0.3324, -0.951, -0.04], ["O", 0.1643, 0.3335, -0.948, -0.06], ["O", 0.8309, 0.6665, 0.948, -0.06], ["O", 0.3314, 0.6676, 0.951, -0.04], ["O", 0.3284, 0.1659, 0.953, -0.06], ["O", 0.8327, 0.1659, 0.953, -0.06]], "relaxed_in": "r²SCAN+U+rVV10 (U = 1.7 eV on Mn and 2.5 eV on Fe)"}, "bulk_crystal": {"cell": {"a": 5.709, "c": 13.243}, "sites": [["Mn", "9d", 0.5, 0, 0.5], ["Fe", "3b", 0, 0, 0.5], ["O", "6c", 0, 0, 0.238], ["O", "18h", 0.1675, 0.8325, 0.0951]], "relaxed_in": "r²SCAN+U+rVV10 (U = 1.7 eV on Mn and 2.5 eV on Fe)", "starting_structure": "a calculated one from the Alexandria database"}}, "values": {"exfoliation_energy_meV_per_Å2": 21.7, "exfoliation_energy_meV_per_atom": 51, "layer_band_gap_eV": 1.78, "layer_gap_is_direct": false, "layer_least_direct_gap_within_one_spin_eV": 2.01, "layer_valence_top_at": "k = (0, 0.5)", "layer_conduction_bottom_at": "k = (0.5, 0)", "layer_band_gap_hse06_eV": 2.91, "layer_ionisation_energy_eV": 8.34, "layer_electron_affinity_eV": 6.55, "layer_magnetic_order": "ferromagnetic", "layer_net_moment_μB_per_formula_unit": 11.0, "layer_thickness_between_outermost_nuclei_Å": 1.91, "layer_strain_when_freed_percent": -0.2, "layer_spacing_in_the_crystal_Å": 4.41, "shortest_contact_between_layers_Å": 3.01}, "ground_state": {"method": "r²SCAN+U+rVV10", "program": "dft", "energy_above_hull_meV_per_atom": 147, "magnetic_order": "ferromagnetic", "kind_of_order_is_decided_in_this_method": false}, "notes_on_the_results": {"notes": ["The edges of the layer's gap belong to opposite spins.", "Where the edges lie is less sure than the gap, since other valleys may come close.", "In HSE06, by the DFT code, at the same positions and without spin–orbit coupling, the layer's gap is 2.91 eV. The crystal's gap in HSE06 is 2.82 eV.", "Its electrons with a Hubbard U keep the orbitals that they fill in the crystal.", "The remaining notes are on the crystal's structure and ground state.", "Another structure of this formula, one from the Materials Project in space group P6_3mc, lies 32 meV per atom below the crystal.", "The magnetic order is undecided, since the lowest states are too close to rank with confidence.", "The gap depends on the order: in r²SCAN+U+rVV10 and on the same k-points, another state, with opposed spins and no net moment, has a gap that is 0.23 eV wider."]}, "run_times": {"this_property": ["r²SCAN+U+rVV10 single point, 6 runs (12 atoms, spin-polarised): from 11 s (96 k-points) to 31 s (16 k-points, cell with vacuum) on 4 vCPUs (AMD EPYC), summing to 2.1 min.", "r²SCAN+U+rVV10 single point, 2 runs (12 atoms, 96 k-points, spin-polarised): 11 to 12 s each on 16 vCPUs (AMD EPYC).", "r²SCAN+U+rVV10 relaxation in a fixed cell, 4 runs (12 atoms, 16 k-points, spin-polarised, cell with vacuum): from 14 s (3 steps) to 19 s (5 steps) on 16 vCPUs (AMD EPYC), summing to 64 s.", "r²SCAN+U+rVV10 single point with band energies, 2 runs (12 atoms, 16 k-points, spin-polarised, cell with vacuum): 18 s (bands at 32 k-points) and 27 s (bands at 50 k-points) on 16 vCPUs (AMD EPYC).", "HSE06 single point with band energies, 2 runs (12 atoms, bands at 3 k-points, spin-polarised): 32 s (60 k-points) and 62 s (30 k-points, cell with vacuum) on 16 vCPUs (AMD EPYC).", "Together these used 69 vCPU-minutes."]}}